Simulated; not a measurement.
{"formula": "Fe2VSn", "space_group": "Fm-3m", "property": "Bader charges", "method": {"name": "r²SCAN, with Bader's analysis of the density", "program": "our DFT code", "known_error": "In our tests on over 100 crystals, our DFT code's and VASP's mean charges of an element differed by 0.01 e in the median, and by about 0.3 e at most, in perchlorates, where our DFT code's match a calculation with all the electrons."}, "notes": ["A Bader charge is not an oxidation state: in a salt it's usually smaller, and in an alloy it also counts how the atoms share the space.", "Our own script averages the atoms' charges, and gives any maximum of the density on a bond between two like atoms of a non-metal or metalloid to those atoms.", "Electrons between the atoms, as in an electride, count as an atom's unless the density has a maximum there.", "The values leave out spin–orbit coupling.", "The remaining notes are on the crystal's structure and ground state.", "r²SCAN puts the magnetic metals Cr, Fe and Co too low in energy beside many of their compounds, so one that has been made can seem unstable, most of all where that element is among its competing phases. r²SCAN puts grey tin, the reference for Sn, about 0.1 eV per atom too far below white tin, the metal (against the real difference in Mehl et al., arXiv:2010.07168). So a metal's formation energy can be about 0.1 eV too high for each Sn atom, as our fit to measured intermetallics also finds, with a wide scatter. That changes its energy above the hull only where elemental Sn is a competing phase.", "r²SCAN can give a metal moments that are too large, or that the real one lacks, and can choose the wrong order."], "caution": "The crystal's structure or ground state is in some doubt; see the notes after the results.", "values": {"mean_charges_e": {"Fe": -0.34, "V": 0.84, "Sn": -0.17}, "mean_basin_volumes_Å3": {"Fe": 13.2, "V": 11.0, "Sn": 17.6}}, "structure": {"cell": {"a": 6.038}, "sites": [["Fe", "8c", 0.25, 0.25, 0.25], ["V", "4a", 0, 0, 0], ["Sn", "4b", 0.5, 0.5, 0.5]], "relaxed_in": "r²SCAN", "starting_structure": "a measured one from the Crystallography Open Database"}, "ground_state": {"method": "r²SCAN", "program": "our DFT code", "energy_above_hull_meV_per_atom": 142, "magnetic_order": "antiferromagnetic"}, "notes_on_the_results": {"notes": ["The remaining notes are on the crystal's structure and ground state.", "In its magnetic order, a distortion strains the crystal by up to 1.8%, which is averaged out in the structure that is given."]}, "run_times": {"this_property": ["Our DFT code, r²SCAN single point with Bader charges (8 atoms, 768 k-points, spin-polarised): 65 s on 4 vCPUs (AMD EPYC)."]}}